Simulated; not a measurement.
{"formula": "Ca3Ni2P3", "space_group": "Cmcm", "property": "orbital make-up of the electronic states", "method": {"name": "r²SCAN, with Löwdin's projections of the states", "program": "our DFT code", "known_error": "In our tests on 61 crystals, our DFT code and VASP agreed within 0.05 eV on a centre and 1 point on a share nine times in ten, but another choice of orbitals often changes a share by 10 to 60% of itself, and typically moves a centre by 0.1 eV, or by 0.3 for an early metal's d and 0.7 for a metal's p."}, "notes": ["Our DFT code projects the states on free atoms' orbitals, made orthogonal by Löwdin's method, and our own script averages over energy, so counts and shares are approximate.", "A shell's centre is the mean energy of the middle 80% of its filled states, over all its element's atoms, and its marks are the means around their 10% and 90% points. Its count includes its share of the bonds, so a formally empty shell has one too.", "Energies are from the Fermi level, and states are counted down to −12 eV, or −17 for P 3p. A shell may have gaps between its marks, so its centre is a mean and needn't be a level. Weight in a distant band can pull a mark far out, and the centre too.", "Densities of states are of both spins, and are converged to about 5%, except beside narrow peaks and in dips. Those at the Fermi level are averaged over about 0.1 eV, so beside a steep edge they take in its tail.", "The rest of the states lies in shells that aren't named, such as most elements' outer s, or in no orbital, as between the atoms. Most metals' empty p shells aren't projected on, so their neighbours' counts and shares take in part of that weight.", "The empty d shell of Ca is projected on for the shares, and not for the counts.", "The d shell of Ca is wide enough to take in part of the neighbours' states, so its weight at the Fermi level can be too high."], "values": {"filled_shells": {"Ni 3d": {"electrons_per_atom": 9.0, "centre_eV": -1.75, "lower_mark_eV": -3.5, "upper_mark_eV": -0.7}, "P 3p": {"electrons_per_atom": 4.3, "centre_eV": -3.42, "lower_mark_eV": -5.6, "upper_mark_eV": -0.8}}, "states_at_the_fermi_level_per_eV_per_atom": 0.29, "mean_states_per_eV_per_atom_in_ranges_from_the_fermi_level": {"−1.5 to 0 eV": 0.82, "−0.3 to 0 eV": 0.47, "0 to 0.3 eV": 0.16, "0 to 1.5 eV": 0.3}, "shares_at_the_fermi_level_percent": {"Ni 3d": 45, "P 3p": 32, "Ca 3d": 18, "the rest": 6}, "states_at_the_fermi_level_per_eV_per_atom_of_its_element": {"Ca 3d": 0.14, "Ni 3d": 0.52, "P 3p": 0.25}}, "structure": {"cell": {"a": 3.92, "b": 10.415, "c": 14.494}, "sites": [["Ca", "4c", 0, 0.0505, 0.25], ["Ca", "8f", 0, 0.3491, 0.0943], ["Ni", "8f", 0, 0.3665, 0.6187], ["P", "4c", 0, 0.7564, 0.25], ["P", "8f", 0, 0.0751, 0.0573]], "relaxed_in": "r²SCAN", "starting_structure": "a calculated one from the Alexandria database"}, "ground_state": {"method": "r²SCAN", "program": "our DFT code", "energy_above_hull_meV_per_atom": 63, "magnetic_order": "none"}, "notes_on_the_results": {"notes": ["Within 1.5 eV of the Fermi level the density of states, per eV and atom and averaged over about 0.1 eV, is highest (1.52) at the lower end of that range. Within 1.5 eV of the Fermi level it is lowest (0.088) at +0.35 eV."]}, "run_times": {"this_property": ["Our DFT code, r²SCAN single point with density of states, 2 runs (16 atoms, 300 k-points, 1,620-point k-mesh for the density of states): 52 to 54 s each on 16 vCPUs (AMD EPYC).", "Of these, the runs added for the analysis of the shells (methods run: r²SCAN) used 14 vCPU-minutes.", "Of these, the runs added for the analysis of the Fermi level (methods run: r²SCAN) used 14 vCPU-minutes.", "A calculation may also rest on runs that weren't added for it."]}}